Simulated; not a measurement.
{"formula": "Zn3As2", "space_group": "P4_2/nmc", "property": "relaxed structure and ground state", "method": {"name": "vdW-DF-cx", "program": "VASP 6.6.1", "in_general": "The crystal is relaxed with density functional theory in VASP, a plane-wave PAW code, using vdW-DF-cx, a nonlocal van der Waals functional, with spin. DFT starts from a learned potential's guess (PET-MAD or PET-OMat) where that lies near the starting structure, and from the starting structure too where the guess goes far. A few collinear magnetic orders are tried wherever a moment survives, and the relaxation keeps the starting symmetry unless such an order lowers it. All this is at 0 K, for perfectly ordered crystals, without zero-point energy, spin–orbit coupling or a Hubbard U. VASP gives the energies, forces and stresses, and our own optimiser moves the atoms and the cell, with the stress corrected for the finite cutoff."}, "values": {"volume_Å3_per_atom": 20.14, "density_g_per_cm3": 5.7, "formation_energy_eV_per_atom": -0.096, "band_gap_eV": 0.0, "magnetic_order": "none"}, "structure": {"origin_choice": 2, "cell": {"a": 8.308, "c": 11.673}, "sites": [["Zn", "8g", 0.25, 0.028, 0.1378], ["Zn", "8g", 0.25, 0.5017, 0.3928], ["Zn", "8g", 0.25, 0.5257, 0.8649], ["As", "4c", 0.75, 0.25, -0.0005], ["As", "4d", 0.25, 0.25, 0.4973], ["As", "8f", -0.0009, 1.0009, 0.25]], "relaxed_in": "vdW-DF-cx", "starting_structure": "a calculated one from the Materials Project", "before_relaxation": {"space_group": "P4_2/nmc", "origin_choice": 2, "cell": {"a": 8.327, "c": 11.736}, "sites": [["Zn", "8g", 0.25, 0.0304, 0.1362], ["Zn", "8g", 0.25, 0.5032, 0.3962], ["Zn", "8g", 0.25, 0.528, 0.8601], ["As", "4c", 0.75, 0.25, 0.0033], ["As", "4d", 0.25, 0.25, 0.4963], ["As", "8f", 0.0023, 0.9977, 0.25]]}}, "notes_on_the_results": {"notes": ["Relaxed Zn₃As₂: space group P4_2/nmc, 40 atoms in the primitive cell, 20.14 Å³ per atom, 5.70 g/cm³", "Neighbours: Zn1 has 4 As (3 at 2.47 and 1 at 2.81 Å) and 3 Zn (1 at 2.99 and 2 at 3.12 Å) [ZnAs₄ tetrahedron, uneven bonds, angles 103 to 115°]. Zn2 has 4 As (1 at 2.41, 1 at 2.42 and 2 at 2.67 Å) and 5 Zn (1 at 2.99 and 4 at 3.12 Å) [ZnAs₄ tetrahedron, uneven bonds, angles 103 to 119°]. Zn3 has 4 As (1 at 2.45, 2 at 2.47 and 1 at 2.76 Å) and 2 Zn at 3.12 Å [ZnAs₄ tetrahedron, uneven bonds, angles 104 to 114°]. As1 has 6 Zn (2 at 2.41, 2 at 2.45 and 2 at 2.81 Å). As2 has 6 Zn (2 at 2.42, 2 at 2.47 and 2 at 2.76 Å). As3 has 6 Zn (4 at 2.47 and 2 at 2.67 Å).", "Formation energy: −0.096 eV per atom, from hcp Zn (space group P6_3/mmc) and grey As (space group R-3m).", "Magnetism: no moments. No lower state came from starting with parallel spins.", "Band gap (vdW-DF-cx): none, as the valence and conduction bands overlap, by at least 0.03 eV. The density of states at the Fermi level, averaged over about 0.1 eV, is under 0.02 per eV per atom."]}, "run_times": {"this_calculation": ["The learned potential PET-MAD, first guess at the structure, which DFT may not use (40 atoms): 9 s on 4 vCPUs (AMD EPYC).", "VASP, vdW-DF-cx single point, 4 runs (40 atoms): from 4.1 min (8 k-points, spin-polarised, light settings) to 12 min (64 k-points) on 32 vCPUs, summing to 33 min.", "The learned potential PET-OMat, finite-difference Hessian to precondition DFT's relaxation (40 atoms): 12 s on 4 vCPUs (AMD EPYC).", "VASP, vdW-DF-cx relaxation (40 atoms, 36 k-points, 11 steps): 61 min on 32 vCPUs (Intel Xeon).", "VASP, vdW-DF-cx single point with band energies (40 atoms, 64 k-points, bands at 123 k-points): 35 min on 32 vCPUs (AMD EPYC).", "Together these used 69 vCPU-hours."]}}